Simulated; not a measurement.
{"subject": "Diffusion of one Mn adatom at a close-packed step of V(110)", "series": ["Adatoms at a close-packed step of V(110), in which the adatom changes", "Mn adatoms at a close-packed step of metals' bcc (110) faces, in which the substrate's metal changes"], "substrate": "The cell has V₈₀ and one adatom, in 10.25 × 11.07 Å at 90°, and is 24.1 Å high. It was cut from the bcc crystal (a = 2.959 Å in PBEsol), with close-packed rows along x, and its lowest 40 atoms are held. The slab is the vicinal (5 4 1) face, whose straight steps have no kinks and lie only four or five rows apart. In PBEsol the slab's moments of over 0.3 μB are all parallel. The clean slab was relaxed in each semilocal method, also from one random shake, which found nothing lower by over 0.02 eV. No other reconstruction was tried, whatever the real face does.", "method": {"PBEsol": "Plane-wave PAW in the DFT code, with a cutoff of 420 eV (the middle of a smooth one), 3 × 3 k-points centred on Γ, Gaussian smearing of 0.15 eV extrapolated to zero, and a dipole correction. Spin is collinear, with a free moment. Each site and saddle is converged to 0.03 eV/Å on DFT's own forces, and each saddle's DFT curvature along its path is negative or nearly zero, unless a doubt says otherwise. Forces had an SCF tolerance of 1e-6 eV an atom, which is looser than the default. Each energy had the default, and the program's search for lower electronic states. In a magnetic slab that search keeps the order of the slab's moments.", "r²SCAN+rVV10": "Converged in the same way at its own lattice constant (+0.6%), with a cutoff of 510 eV. PBEsol's points didn't give its barriers, so it had a search of its own, from those paths.", "RPBE": "Converged in the same way at its own lattice constant (+2.1%), with a cutoff of 420 eV. Its points began at PBEsol's, and it had no search of its own for other sites or paths.", "search": "The learned potential PET-OMat-S v1.0.0, corrected to this case's 58 PBEsol points, proposed the structures. From 21 unlike places it found 6 sites and traced 10 paths between sites, and 4 exchanges with one surface atom, of which DFT followed the lowest if it came within about 0.6 eV of the hops. Every energy here is DFT's, but which sites a saddle joins, and the stability of each point in other directions, rest on that corrected potential.", "left_out": "The energies have no zero-point or thermal part, and no spin–orbit coupling. The cell is neutral, and the surface has no defects but those named."}, "known_errors": ["Against 5 measured barriers along steps, r²SCAN+rVV10's median error is 35% (0.27 eV), and against 10 measured Ehrlich–Schwoebel barriers it is 0.15 eV (120% of their mean size), with 0.68 eV the worst. PBEsol's are 39% and 136%, and RPBE's 30% and 98%. Always guessing the median measured value would err by 18% and 0.05 eV (44%), so both miss our marks. It was noticed afterwards that one measured descent probably counts from a trap at the step's brink. Counted so, r²SCAN+rVV10's median error falls to 0.10 eV (85%), which still misses. Real steps have kinks, at which descent can be easier. On flat faces, mostly of metals, r²SCAN+rVV10's barriers have a median error of 26% against 87 measurements, which misses our mark of 20%.", "Against 26 measured adsorption energies of metal atoms, nearly all on metals, r²SCAN+rVV10's median error is 26% (0.53 eV; always guessing the measured median gives 15%), and it binds too strongly in 21. That misses our mark of 10%.", "A harder search from other starts, begun on another potential, was made for 7 random cases of this sort (1 slower one had not ended, and may do worse). It changed none of 27 barriers by over 0.03 eV, and 1 more had a value in only one of the searches. Rearranged structures are only met by chance, and it met one over 0.1 eV below the usual search's lowest in none of those cases.", "In 4 random cases at steps, one more layer with a finer k-mesh and more vacuum changed barriers by a mean of 0.02 eV (4% of their mean size) and at most 0.05 eV, and adsorption energies by a mean of 0.01 eV (1% or less of their mean size) and at most 0.01 eV. It changed one case's Ehrlich–Schwoebel barriers by more, from +0.09 to -0.06 eV by a hop, and from -0.07 to -0.16 by exchange. Wider terraces weren't tried. "], "meanings": "An adsorption energy is from the clean slab and the free atom, and is negative where the atom binds. The terrace's hop runs along the step, between the first and second rows behind the edge's own. A barrier for descending counts from the lowest site at the brink, or from the terrace's if the brink has none. An Ehrlich–Schwoebel barrier is the descent's saddle less that of the terrace's hop. In an exchange the adatom takes the place of an atom of the edge, and pushes it out to the step's foot. Exchange on the terrace and along the foot isn't covered, though on some (100) faces it is the terrace's easier move.", "doubts": ["Some of these results are doubtful; see the notes after them."], "energies_eV": {"barrier for hopping on the terrace": {"PBEsol": 0.168, "r²SCAN+rVV10": 0.135, "RPBE": 0.165}, "barrier for hopping along the step's foot": {"PBEsol": 0.259, "r²SCAN+rVV10": 0.193, "RPBE": 0.214}, "barrier for descending by a hop": {"PBEsol": 1.221, "r²SCAN+rVV10": 1.005, "RPBE": 0.527}, "Ehrlich–Schwoebel barrier, by a hop": {"PBEsol": 0.995, "RPBE": 0.868}, "barrier for descending by exchange": {"PBEsol": 0.183, "r²SCAN+rVV10": 0.454, "RPBE": 0.053}, "Ehrlich–Schwoebel barrier, by exchange": {"PBEsol": -0.043, "RPBE": 0.394}, "energy at the step's foot, from the terrace": {"PBEsol": -0.797, "r²SCAN+rVV10": -0.321, "RPBE": -0.437}, "adsorption energy at the step's foot": {"PBEsol": -4.447, "r²SCAN+rVV10": -3.654, "RPBE": -3.347}}, "agreement_between_methods": ["The barrier for hopping along the step's foot spans 0.066 eV among these 3 methods, or 30% of their mean size.", "They disagree on the sign of the Ehrlich–Schwoebel barrier, by exchange.", "The adsorption energy at the step's foot spans 1.100 eV among these 3 methods, or 29% of their mean size.", "Of descent by a hop and descent by exchange, descent by exchange is lower in PBEsol, r²SCAN+rVV10 and RPBE."], "rates_per_second": {"about": "At 25, 100, 250 and 400 °C, for crossing one copy of that saddle from the site that its barrier counts from, by transition-state theory with no tunnelling or recrossing. Every method takes PBEsol's prefactors, which treat the adatom alone, on a held slab, as a quantum harmonic oscillator. The prefactors haven't been checked against measurements, and an error of 0.1 eV in a barrier changes a rate 49-fold at 25 °C and 5.6-fold at 400 °C.", "hopping on the terrace": {"prefactor": "2.2e12, 2.2e12, 2.2e12, 2.2e12 (from vibrations of 2.3, 2.6 and 4.0 THz at the site, and 2.7 and 4.0 THz across the saddle)", "note": "The barrier is under 3 kT from 250 °C in r²SCAN+rVV10, and from 400 °C in PBEsol and RPBE. The motion is then no longer by separate hops, and the rate is only a scale.", "PBEsol": "3.2e9, 1.2e10, 5.4e10, 1.2e11", "r²SCAN+rVV10": "1.2e10, 3.4e10, 1.1e11, 2.2e11", "RPBE": "3.7e9, 1.3e10, 5.8e10, 1.3e11", "fastest_over_slowest": "3.6, 2.8, 2.1, 1.8"}, "hopping along the step's foot": {"prefactor": "4.6e12, 4.6e12, 4.5e12, 4.5e12 (from vibrations of 3.2, 3.8 and 7.7 THz at the site, and 3.4 and 6.2 THz across the saddle)", "PBEsol": "1.9e8, 1.5e9, 1.5e10, 5.2e10", "r²SCAN+rVV10": "2.5e9, 1.1e10, 6.3e10, 1.6e11", "RPBE": "1.1e9, 5.9e9, 3.9e10, 1.1e11", "fastest_over_slowest": "13, 7.8, 4.3, 3.1"}, "descending by a hop": {"prefactor": "1.4e13, 1.4e13, 1.4e13, 1.3e13 (from vibrations of 4.0, 4.8 and 6.8 THz at the site, and 2.3 and 4.2 THz across the saddle)", "PBEsol": "3.2e-8, 4.5e-4, 2.3e1, 9.7e3", "r²SCAN+rVV10": "1.5e-4, 3.7e-1, 2.8e3, 4.0e5", "RPBE": "1.7e4, 1.1e6, 1.1e8, 1.5e9", "fastest_over_slowest": "5.4e11, 2.4e9, 4.8e6, 1.6e5"}, "descending by exchange": {"prefactor": "2.2e12, 2.2e12, 2.2e12, 2.2e12 (assumed to be that for hopping on the terrace, so these rates may be tenfold off or more)", "note": "The barrier is under 3 kT from 25 °C in RPBE. The motion is then no longer by separate hops, and the rate is only a scale.", "PBEsol": "1.8e9, 7.6e9, 3.9e10, 9.5e10", "r²SCAN+rVV10": "4.8e4, 1.7e6, 9.5e7, 8.9e8", "RPBE": "2.9e11, 4.3e11, 6.9e11, 9.0e11", "fastest_over_slowest": "6.0e6, 2.6e5, 7.3e3, 1.0e3"}}, "sites_and_saddles_in_PBEsol": {"terrace site": {"nearest_neighbours_A": "1 V at 2.32, 1 V at 2.35, 1 V at 2.67, 1 V at 2.76", "distance_beyond_the_edge's_row_A": -3.62, "height_over_the_edge's_row_A": 1.89, "most_displaced_atom_of_the_slab": "V, by 0.13 Å", "adatom's_Bader_charge_e": -0.28, "adatom's_Hirshfeld_moment_muB_along_the_top_layer's": -3.21, "change_in_the_work_function_eV": -0.29, "atoms_around_the_adatom_A": "Mn 0.00 0.00 0.00; V 0.91 0.81 -1.97; V -0.83 -1.59 -1.52; V -1.66 0.82 -1.92; V 1.70 -1.59 -1.48; V 0.03 -0.74 -3.71; V 0.06 3.17 -2.28; V -3.40 -1.55 -1.48; V 3.47 0.76 -1.91; V 0.10 -3.99 -1.19"}, "saddle on the terrace": {"energy_over_the_terrace_site_eV": 0.168, "nearest_neighbours_A": "1 V at 2.29, 1 V at 2.35", "distance_beyond_the_edge's_row_A": -3.59, "height_over_the_edge's_row_A": 1.94, "most_displaced_atom_of_the_slab": "V, by 0.26 Å", "adatom's_Bader_charge_e": -0.21, "adatom's_Hirshfeld_moment_muB_along_the_top_layer's": -3.45, "change_in_the_work_function_eV": -0.3, "adatom's_rough_share_of_the_motion_along_the_path": 0.96, "atoms_around_the_adatom_A": "Mn 0.00 0.00 0.00; V -0.36 0.90 -2.07; V 0.53 -1.65 -1.58; V -2.00 -1.48 -1.49; V 2.16 0.77 -1.90; V -2.88 0.84 -1.97; V 3.05 -1.58 -1.53; V -1.21 -0.71 -3.74; V 1.37 -0.70 -3.73; V -1.17 -3.72 -1.21; V 1.41 3.17 -2.33"}, "site at the brink": {"energy_over_the_terrace_site_eV": -0.058, "nearest_neighbours_A": "1 V at 2.10, 1 V at 2.20, 1 V at 2.26, 1 V at 2.34", "distance_beyond_the_edge's_row_A": -0.93, "height_over_the_edge's_row_A": 1.12, "most_displaced_atom_of_the_slab": "V, by 0.56 Å", "adatom's_Bader_charge_e": -0.62, "adatom's_Hirshfeld_moment_muB_along_the_top_layer's": -0.01, "change_in_the_work_function_eV": -0.13, "atoms_around_the_adatom_A": "Mn 0.00 0.00 0.00; V -0.88 -1.69 -0.88; V 1.04 1.41 -1.32; V 1.76 -1.12 -0.85; V -1.67 1.09 -1.23; V 0.05 -0.37 -2.84; V -3.46 -1.00 -0.89; V 0.94 -2.78 -2.50; V 3.53 1.15 -1.20; V -2.54 -0.36 -2.97; V 2.64 -0.35 -2.96; V -0.80 2.06 -3.37; V 0.00 3.70 -1.68"}, "saddle of the descent by a hop": {"energy_over_the_terrace_site_eV": 1.164, "nearest_neighbours_A": "1 V at 2.40, 1 V at 2.43", "distance_beyond_the_edge's_row_A": 0.9, "height_over_the_edge's_row_A": 1.73, "most_displaced_atom_of_the_slab": "V, by 0.10 Å", "adatom's_Bader_charge_e": -0.04, "adatom's_Hirshfeld_moment_muB_along_the_top_layer's": -4.06, "change_in_the_work_function_eV": -0.29, "adatom's_rough_share_of_the_motion_along_the_path": 0.91, "atoms_around_the_adatom_A": "Mn 0.00 0.00 0.00; V 1.31 0.60 -1.92; V -1.34 0.59 -1.94; V 0.38 2.87 -2.14; V 0.40 -1.08 -3.42; V -0.43 1.34 -3.96"}, "saddle of the descent by exchange": {"energy_over_the_terrace_site_eV": 0.125, "nearest_neighbours_A": "1 V at 1.94", "distance_beyond_the_edge's_row_A": -0.75, "height_over_the_edge's_row_A": 0.91, "most_displaced_atom_of_the_slab": "V, by 0.89 Å", "adatom's_Bader_charge_e": -0.62, "adatom's_Hirshfeld_moment_muB_along_the_top_layer's": -0.06, "change_in_the_work_function_eV": -0.02, "adatom's_rough_share_of_the_motion_along_the_path": 0.62, "atoms_around_the_adatom_A": "Mn 0.00 0.00 0.00; V -0.36 -1.79 -0.67; V 1.39 1.55 -1.09; V -1.31 1.60 -1.13; V 2.18 -0.92 -0.68; V 0.45 -0.15 -2.66; V -2.87 -0.71 -0.76; V -2.10 -0.11 -2.80; V 1.39 -2.58 -2.36; V -1.31 -2.58 -2.54; V -0.39 2.31 -3.24; V 3.02 -0.13 -2.78"}, "site at the step's foot": {"energy_over_the_terrace_site_eV": -0.797, "nearest_neighbours_A": "1 V at 2.08, 1 V at 2.33, 1 V at 2.48", "distance_beyond_the_edge's_row_A": 2.29, "height_over_the_edge's_row_A": -0.31, "most_displaced_atom_of_the_slab": "V, by 0.16 Å", "adatom's_Bader_charge_e": -0.64, "adatom's_Hirshfeld_moment_muB_along_the_top_layer's": 0.04, "change_in_the_work_function_eV": 0.05, "atoms_around_the_adatom_A": "Mn 0.00 0.00 0.00; V 0.64 0.72 -1.85; V -1.02 -1.65 -1.30; V -0.98 2.27 -0.06; V 1.56 -1.65 -1.25; V 1.38 2.26 -0.09; V -1.94 0.69 -1.67; V 3.21 0.71 -1.65; V -0.22 -0.87 -3.58; V -0.24 3.12 -2.21; V -0.17 -4.03 -0.86; V -3.60 -1.65 -1.25"}, "saddle along the step's foot": {"energy_over_the_terrace_site_eV": -0.538, "nearest_neighbours_A": "1 V at 2.04, 1 V at 2.33, 1 V at 2.34", "distance_beyond_the_edge's_row_A": 2.19, "height_over_the_edge's_row_A": -0.28, "most_displaced_atom_of_the_slab": "V, by 0.20 Å", "adatom's_Bader_charge_e": -0.59, "adatom's_Hirshfeld_moment_muB_along_the_top_layer's": -0.38, "change_in_the_work_function_eV": 0.06, "adatom's_rough_share_of_the_motion_along_the_path": 0.89, "atoms_around_the_adatom_A": "Mn 0.00 0.00 0.00; V -0.23 0.66 -1.91; V 0.71 -1.78 -1.31; V 0.55 2.28 -0.05; V -1.81 -1.75 -1.25; V 2.28 0.61 -1.63; V -1.85 2.21 -0.10; V -2.76 0.59 -1.70; V 3.14 2.24 -0.09; V -1.07 -1.00 -3.57; V -1.10 3.04 -2.22; V 3.28 -1.79 -1.23; V 1.54 -0.94 -3.53; V 1.46 3.01 -2.19"}}, "clean_surface": {"work_function_eV": {"PBEsol": 4.48, "r²SCAN+rVV10": 4.45, "RPBE": 4.24}, "largest_Hirshfeld_moment_of_an_atom_muB": {"PBEsol": 0.64, "r²SCAN+rVV10": 2.31, "RPBE": 1.67}}, "free_atom": {"moment_muB": {"PBEsol": 5.0, "r²SCAN+rVV10": 5.0, "RPBE": 5.0}}, "notes_on_the_results": {"doubts": ["The separate search in r²SCAN+rVV10 gave a lower barrier for descending by a hop. Its saddle isn't quite PBEsol's, so the difference may be a missed path's, and not the functional's.", "For the saddle of the descent by a hop, the program warned in PBEsol that it couldn't confirm the electronic state as the lowest.", "For the terrace site, the program warned in r²SCAN+rVV10 that a lower magnetic order may exist.", "For the clean slab, the program warned in RPBE of saddle point.", "The methods give the adatom unlike spins at its lowest site, with 0.0 μB in PBEsol, 3.9 μB in r²SCAN+rVV10 and 3.4 μB in RPBE."]}, "run_times": ["r²SCAN+rVV10 relaxation of a bulk metal in the DFT code (1 atoms): 10 s on 8 vCPUs (AMD EPYC).", "r²SCAN+rVV10 relaxation of a clean slab (80 atoms): 12,886 s on 16 vCPUs (AMD EPYC).", "PBEsol relaxation of a bulk metal in the DFT code (1 atoms): 11 s on 8 vCPUs (AMD EPYC).", "PBEsol relaxation of a clean slab, 2 runs (80 atoms): 578 to 2,533 s each on 16 vCPUs (Intel Xeon).", "search for sites and paths on the learned potential PET-OMat-S v1.0.0 (81 atoms): 281 s on 8 vCPUs (AMD EPYC).", "PBEsol single points that steer the search in the DFT code, 9 runs (81 atoms): 19 to 41 s each on one H100.", "search for sites and paths on the learned potential PET-OMat-S v1.0.0, corrected to the DFT points so far, 13 runs (81 atoms): 310 to 961 s each on 8 vCPUs (AMD EPYC, Intel Xeon).", "PBEsol points that settle a minimum, and its search for lower states, in the DFT code, 3 runs (81 atoms): 69 to 84 s each on one H100.", "PBEsol points that settle a saddle, and its search for lower states, in the DFT code, 5 runs (81 atoms): 68 to 180 s each on one H100.", "PBEsol single point of a clean slab, with the search for lower states, in the DFT code (80 atoms): 1,131 s on 16 vCPUs (Intel Xeon 6975P-C).", "PBEsol states of a free atom in the DFT code (1 atoms): 10 s on 8 vCPUs (AMD EPYC).", "PBEsol single points for the adatom's vibrations in the DFT code, 6 runs (81 atoms): 33 to 55 s each on one H100.", "r²SCAN+rVV10 single point of a clean slab, with the search for lower states, in the DFT code (80 atoms): 39 s on one H100.", "r²SCAN+rVV10 states of a free atom in the DFT code (1 atoms): 39 s on 8 vCPUs (AMD EPYC).", "r²SCAN+rVV10 points that settle a minimum, and its search for lower states, in the DFT code, 7 runs (81 atoms): 89 to 150 s each on one H100.", "r²SCAN+rVV10 points that settle a saddle, and its search for lower states, in the DFT code, 12 runs (81 atoms): 84 to 409 s each on one H100.", "r²SCAN+rVV10 single points that steer the search in the DFT code, 15 runs (81 atoms): 27 to 88 s each on one H100.", "search for sites and paths on the learned potential PET-OMat-S v1.0.0, corrected to the DFT points so far, 2 runs (81 atoms): 404 to 530 s each on 16 vCPUs (AMD EPYC).", "RPBE relaxation of a bulk metal in the DFT code (1 atoms): 10 s on 8 vCPUs (AMD EPYC).", "RPBE relaxation of a clean slab, 2 runs (80 atoms): 607 to 1,824 s each on 16 vCPUs (AMD EPYC 9755, Intel Xeon 6975P-C).", "RPBE single point of a clean slab, with the search for lower states, in the DFT code (80 atoms): 1,165 s on 16 vCPUs (Intel Xeon 6975P-C).", "RPBE states of a free atom in the DFT code (1 atoms): 13 s on 8 vCPUs (AMD EPYC).", "RPBE points that settle a minimum, and its search for lower states, in the DFT code, 3 runs (81 atoms): 79 to 210 s each on one H100.", "RPBE points that settle a saddle, and its search for lower states, in the DFT code, 4 runs (81 atoms): 117 to 147 s each on one H100."]}